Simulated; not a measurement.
{"formula": "La2PdGa4Al3", "space_group": "P-4m2", "property": "orbital make-up of the electronic states", "method": {"name": "r²SCAN, with Löwdin's projections of the states", "program": "our DFT code", "known_error": "In our tests on 61 crystals, our DFT code and VASP agreed within 0.05 eV on a centre and 1 point on a share nine times in ten, but another choice of orbitals often changes a share by 10 to 60% of itself, and typically moves a centre by 0.1 eV, or by 0.3 for an early metal's d and 0.7 for a metal's p."}, "notes": ["Our DFT code projects the states on free atoms' orbitals, made orthogonal by Löwdin's method, and our own script averages over energy, so counts and shares are approximate.", "A shell's centre is the mean energy of the middle 80% of its filled states, over all its element's atoms, and its marks are the means around their 10% and 90% points. Its count includes its share of the bonds, so a formally empty shell has one too.", "Energies are from the Fermi level, and states are counted down to −12 eV, or −17 for La 5d, Ga 4s, Ga 4p and Al 3p. A shell may have gaps between its marks, so its centre is a mean and needn't be a level. Weight in a distant band can pull a mark far out, and the centre too.", "Densities of states are of both spins, and are converged to about 5%, except beside narrow peaks and in dips. Those at the Fermi level are averaged over about 0.1 eV, so beside a steep edge they take in its tail.", "The rest of the states lies in shells that aren't named, such as most elements' outer s, or in no orbital, as between the atoms. Most metals' empty p shells aren't projected on, so their neighbours' counts and shares take in part of that weight.", "The d shell of La is wide enough to take in part of the neighbours' states, so its weight in the filled states and at the Fermi level can be too high.", "The f shell of La is empty in the free atom, so its count is mixed in from other states, and its weight in the filled states and at the Fermi level depends much on the projection."], "structure": {"cell": {"a": 4.344, "c": 10.669}, "sites": [["La", "2g", 0, 0.5, 0.2515], ["Pd", "1a", 0, 0, 0], ["Ga", "1c", 0.5, 0.5, 0.5], ["Ga", "1d", 0, 0, 0.5], ["Ga", "2g", 0, 0.5, 0.8702], ["Al", "1b", 0.5, 0.5, 0], ["Al", "2g", 0, 0.5, 0.6342]], "relaxed_in": "r²SCAN", "starting_structure": "a calculated one from the Alexandria database"}, "values": {"filled_shells": {"La 5d": {"electrons_per_atom": 2.2, "centre_eV": -2.4, "lower_mark_eV": -6.9, "upper_mark_eV": -0.4}, "La 4f": {"electrons_per_atom": 0.2, "centre_eV": -1.66, "lower_mark_eV": -4.7, "upper_mark_eV": -0.2}, "Pd 4d": {"electrons_per_atom": 9.3, "centre_eV": -3.14, "lower_mark_eV": -4.4, "upper_mark_eV": -1.7}, "Ga 4s": {"electrons_per_atom": 1.0, "centre_eV": -6.9, "lower_mark_eV": -9.4, "upper_mark_eV": -2.4}, "Ga 4p": {"electrons_per_atom": 2.2, "centre_eV": -3.08, "lower_mark_eV": -7.0, "upper_mark_eV": -0.7}, "Al 3p": {"electrons_per_atom": 2.0, "centre_eV": -3.59, "lower_mark_eV": -8.0, "upper_mark_eV": -1.0}}, "states_at_the_fermi_level_per_eV_per_atom": 0.34, "mean_states_per_eV_per_atom_in_ranges_from_the_fermi_level": {"−1.5 to 0 eV": 0.43, "−0.3 to 0 eV": 0.33, "0 to 0.3 eV": 0.25, "0 to 1.5 eV": 0.46}, "shares_at_the_fermi_level_percent": {"Ga 4p": 32, "La 5d": 29, "Al 3p": 14, "Pd 4d": 7, "Ga 4s": 6, "La 4f": 6, "the rest": 6}, "states_at_the_fermi_level_per_eV_per_atom_of_its_element": {"La 5d": 0.49, "La 4f": 0.1, "Pd 4d": 0.23, "Ga 4s": 0.051, "Ga 4p": 0.27, "Al 3p": 0.16}}, "ground_state": {"method": "r²SCAN", "program": "our DFT code", "energy_above_hull_meV_per_atom": 106, "magnetic_order": "none"}, "notes_on_the_results": {"notes": ["Within 1.5 eV of the Fermi level the density of states, per eV and atom and averaged over about 0.1 eV, is highest (0.92) at the upper end of that range. Within 1.5 eV of the Fermi level it is lowest (0.18) at +0.30 eV."]}, "run_times": {"this_property": ["Our DFT code, r²SCAN single point with density of states (10 atoms, 256 k-points, 1,350-point k-mesh for the density of states): 24 s on 16 vCPUs (AMD EPYC)."]}}